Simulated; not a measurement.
{"capacitor": "A film of tetragonal (P4mm) BaTiO₃ (001), 11 cation planes thick, ending in TiO₂, at the polar bulk's lattice, between O-ended IrO₂(110) electrodes", "model": "It's a periodic stack at 0 K, which starts as one domain with abrupt, coherent interfaces, though the search may move their outermost anions. One slab of the electrode joins the film's top to the next image's bottom, which shorts the capacitor. The cell's area is 78.6 Å², each plane has 5 of the film's cations, and the electrodes are strained onto it. All but three planes at each face of the film move sideways as one, so in its middle the octahedra can't tilt, nor the film polarise in its plane.", "method": "Plane-wave PAW DFT in VASP 6.6.1 at 520 eV, with 2 irreducible k-points, Gaussian smearing of 0.15 eV and no spin. For each face the learned potential PET-MAD proposed structures, from a basin-hopping search of the registry and the outermost atoms' places, at one orientation of the electrode. Where it found several low ones, they were ranked by three DFT steps each, in a film of 9 cation planes whose middle was held as in the bulk. The whole stack's atoms and its third cell vector were then relaxed in r²SCAN+rVV10, with PET-MAD proposing the steps. Every other method is a single point on that structure. A barrier is the distance from the Fermi level to the film's band edge, extrapolated to its outermost cations along the straight line of the electrostatic potential at its middle's atoms, whose slope is the field. In a polar (001) fluorite that line is fitted with a tail from each face, which falls to 31% a plane, so its field is the one that the middle would have without the faces' distortions. r²SCAN+rVV10's edges are those of a crystal that repeats the film's middle, on a Γ-centred mesh and without spin–orbit coupling. Each other method's edges are those, moved by its difference from r²SCAN+rVV10 in the bulk. r²SCAN+rVV10, PBEsol, LDA and RPBE, whose gaps are too small, are each self-consistent in the whole stack. The values with HSE06's edges keep r²SCAN+rVV10's potential and Fermi level in the stack. The polarisation is the Berry phase of the crystal that repeats the middle, and the displacement field adds the electrons' response to the film's field, by PBEsol's optical permittivity. A layer's offset is null where it lacks a fifth or more of the bulk's anions. A contact is a pair within 1.2 times the sum of its covalent radii, and isn't a bond where anions lie between two metals.", "known_errors": "These ideal interfaces miss our marks against measured ones, which are rough, oxidised and full of defects. Our 52 barriers with HSE06's edges are a mean of 0.6 eV (28%) off, counting three that we couldn't calculate as wholly wrong, and their changes between electrodes 0.47 eV (94%), with 71% of signs right. In GaN the Fermi level always came out too near the valence band, by up to 1.2 eV. In our own tests, HSE06 in the whole stack differed from its edges alone by a mean of 0.15 eV, and by up to 0.7 (25%). An electrode twice as thick moved two stacks' barriers by up to 0.07 eV (3%), and Quantum ESPRESSO matched VASP's PBEsol barriers to a mean of 0.01 eV (under 1%). The barriers' changes on switching also miss our mark. Eight are a mean of 0.7 eV (130%) from measured ones, which is worse than guessing no change. SrRuO₃'s screening length on BaTiO₃ is 2.1 and 3.4 times two measured ones. An electrode twice as thick moved two stacks' changes by 0.05 eV (14 and 10%). Faces of nearly the same energy can have very different barriers, and the search can miss a lower one. Between HfO₂, Hf₀.₅Zr₀.₅O₂ and ZrO₂ on one electrode, beyond the usual shift between those films, 30% of the barriers differed by over 0.25 eV (14% of their mean), and the worst by 2.5 eV, which can reverse the change on switching. So such a difference may come from the face that was found, and not from the film or electrode.", "numerical_checks": "The relaxation took 8 DFT points, and left a largest force of 0.013 eV/Å. A single point with spin, repeated with a tighter tolerance as it hadn't settled, ended with no moment over 0.05 µB.", "doubts": ["Some of these results are doubtful; see the notes after them."], "the_film's_bulk": {"lattice": "stress-free", "atoms_in_its_cell": 5, "that_cell's_r²SCAN+rVV10_edges_A": [3.965, 3.965, 4.061], "angles_deg": [90.0, 90.0, 90.0], "gaps_eV": {"r²SCAN+rVV10": 2.23, "PBEsol": 1.83, "LDA": 1.78, "RPBE": 1.91, "TASK": 2.62, "HSE06": 3.33}, "the_polar_phase's_r²SCAN+rVV10_polarisation_across_the_film_uC_per_cm2": 34.4, "its_PBEsol_optical_permittivity": 5.65}, "the_electrodes": {"crystal": "rutile IrO₂", "face": "O-ended IrO₂(110)", "r²SCAN+rVV10_bulk_a_b_c_A": [4.493, 4.493, 3.176], "principal_strains_to_fit_the_film_percent": [-1.3, -1.3], "atomic_planes": 9, "atoms_in_its_first_plane": {"O": 4}}, "polarised_upwards": {"outcome": "Its middle is no longer one crystal: its layers differ, or its cells side by side do, as in domains. So no barrier or polarisation is given.", "between_the_outermost_cation_planes_A": 20.6, "r²SCAN+rVV10_cation_planes_from_the_bottom": {"height_A": [0.0, 2.13, 4.17, 6.17, 8.22, 10.21, 12.27, 14.25, 16.32, 18.27, 20.6], "cations'_offset_above_their_layer's_anions_A": [0.21, 0.19, 0.07, 0.06, 0.07, 0.06, 0.07, 0.05, 0.07, 0.04, -0.01], "that_offset_in_the_bulk_A": [0.14, 0.13, 0.14, 0.13, 0.14, 0.13, 0.14, 0.13, 0.14, 0.13, 0.14], "states_at_the_Fermi_level_per_eV_and_cation": [0.038, 0.00079, 0.00054, 1.2e-05, 3.2e-05, 5.1e-07, 4e-05, 7.8e-06, 0.00062, 0.00055, 0.042], "cations'_mean_Bader_charge_e": [2.24, 1.56, 2.27, 1.56, 2.29, 1.56, 2.29, 1.56, 2.28, 1.56, 2.22]}, "r²SCAN+rVV10_interfaces": {"bottom": {"outermost_cations_to_the_electrode's_first_plane_A": 1.77, "that_plane's_buckling_A": 0.02, "outermost_non-metals'_heights_beyond_those_cations_A": {"O": [-0.35, -0.35, -0.35, -0.24, -0.23, -0.18, 0.94, 0.94, 0.96, 0.97]}, "contacts_from_the_film_to_the_electrode": [{"pair": "Ti–O", "per_nm2": 5.1, "shortest_and_mean_A": [1.88, 2.06]}, {"pair": "O–Ir", "per_nm2": 5.1, "shortest_and_mean_A": [1.98, 2.0]}, {"pair": "Ti–Ir", "per_nm2": 11.4, "shortest_and_mean_A": [3.28, 3.38]}], "Bader_charge_of_the_electrode's_nearer_half_e_per_nm2": -0.16, "outermost_non-metals'_mean_Bader_charges_e": {"O": -1.12}, "search": "PET-MAD relaxed 192 structures, and DFT tried 4. In J/m² over the chosen one they had 0.00, 0.25, 0.33, 0.33 in r²SCAN+rVV10, roughly, and 0.00, 0.25, 0.27, 0.27 on PET-MAD."}, "top": {"outermost_cations_to_the_electrode's_first_plane_A": 1.63, "that_plane's_buckling_A": 0.09, "outermost_non-metals'_heights_beyond_those_cations_A": {"O": [-0.58, -0.58, -0.51, -0.44, -0.44, -0.37, 0.71, 0.73, 0.8, 0.83]}, "contacts_from_the_film_to_the_electrode": [{"pair": "Ti–O", "per_nm2": 6.4, "shortest_and_mean_A": [1.86, 2.04]}, {"pair": "O–Ir", "per_nm2": 5.1, "shortest_and_mean_A": [2.02, 2.04]}, {"pair": "Ti–Ir", "per_nm2": 14.0, "shortest_and_mean_A": [2.96, 3.31]}], "Bader_charge_of_the_electrode's_nearer_half_e_per_nm2": -0.96, "outermost_non-metals'_mean_Bader_charges_e": {"O": -1.13}, "search": "PET-MAD relaxed 192 structures, and DFT tried 3. In J/m² over the chosen one they had 0.00, 0.20, 0.26 in r²SCAN+rVV10, roughly, and 0.00, 0.11, 0.19 on PET-MAD."}}, "r²SCAN+rVV10_structure": {"formula": "Ti30O133Ba25Ir24", "cell_A": [[3.965, 7.93, 0.0], [-7.93, 3.965, 0.0], [4.042, -0.094, 32.817]], "only_these_atoms_are_printed": "those from 0.7 Å inside the outermost cations' planes to 3.7 Å outside", "atoms_x_y_z_A": "O -2.63 5.80 -3.01; Ir -3.98 9.92 -3.00; O -1.36 2.16 -2.99; Ir -4.93 2.95 -2.99; Ir 0.95 5.00 -2.99; Ir -1.99 3.98 -2.99; O 3.37 7.80 -2.98; O -3.40 8.08 -2.97; O -5.58 4.79 -2.97; O -6.34 7.13 -2.96; O 0.35 6.82 -2.94; Ir 0.50 1.52 -2.94; Ir -4.48 6.43 -2.94; O -0.38 9.06 -2.93; Ir 1.50 8.44 -2.93; Ir -1.53 7.45 -2.93; O -3.42 3.33 -1.77; O -2.45 10.34 -1.77; O -0.57 4.62 -1.77; O 2.43 5.55 -1.76; O 1.76 8.49 -0.97; O -1.77 7.37 -0.96; O -4.45 6.15 -0.94; O 0.48 1.77 -0.94; Ti -1.46 5.77 -0.11; Ti -2.50 2.15 -0.10; Ti -5.95 5.93 0.01; Ti -2.11 10.21 0.07; Ti 2.11 5.63 0.12; O -1.99 3.96 0.18; O 0.31 6.08 0.23; O -0.31 9.77 0.24; O -5.89 4.00 0.35; O -3.95 9.89 0.35; O 1.92 3.90 0.35; O -1.96 4.01 20.02; O -2.01 7.83 20.02; O 0.04 9.87 20.09; O -0.24 1.94 20.16; O 1.98 3.99 20.17; O -3.73 9.91 20.23; Ti -1.84 9.56 20.28; Ti -2.13 2.30 20.36; Ti -1.97 5.93 20.44; Ti -6.60 6.29 20.91; Ti 2.63 5.58 21.01; O 2.21 7.34 21.31; O -6.13 4.58 21.33; O -0.49 6.10 21.40; O -3.43 5.74 21.43; O -1.49 9.46 22.19; O -2.39 2.38 22.21; O 0.57 3.33 22.27; O -4.44 8.46 22.28; O -3.55 10.74 23.35; Ir 2.49 7.40 23.35; Ir -6.37 4.43 23.36; O 1.40 5.75 23.37; O -0.33 1.09 23.38; O -4.50 3.79 23.39; O 0.62 8.03 23.40; Ir -0.47 6.38 23.40; Ir -3.41 5.44 23.42; Ir 0.04 9.88 23.44; O -1.57 4.75 23.46; O -2.31 7.08 23.48; O -5.27 6.06 23.48; Ir -2.93 8.92 23.49; Ir -0.95 2.91 23.50; Ir -5.90 7.88 23.53"}}, "notes_on_the_results": {"doubts": ["In this stack, the film didn't keep its starting state throughout. Its middle is no longer one crystal: its layers differ, or its cells side by side do, as in domains. So no barrier or polarisation is given."]}, "run_times": ["r²SCAN+rVV10 relaxation of the film's bulk crystal in VASP (5 atoms): 494 s on 32 vCPUs (AMD EPYC).", "r²SCAN+rVV10, PBEsol, LDA, RPBE, TASK band edges of the film's bulk crystal in VASP (5 atoms): 51 s on 32 vCPUs (AMD EPYC).", "HSE06 band edges of the film's bulk crystal in VASP (5 atoms): 881 s on 32 vCPUs (AMD EPYC).", "r²SCAN+rVV10 Berry phases and PBEsol optical permittivity of the film's bulk crystal in VASP (5 atoms): 1,003 s on 32 vCPUs (AMD EPYC).", "r²SCAN+rVV10 relaxation of an electrode's bulk crystal in VASP (6 atoms): 997 s on 16 vCPUs (AMD EPYC).", "search for an interface's structure with the learned potential PET-MAD, 2 runs (162 atoms): 1,131 to 1,236 s each on 32 vCPUs (Intel Xeon).", "first relaxation of a capacitor with the learned potential PET-MAD, 7 runs (187 to 212 atoms): 23 to 35 s each on 8 vCPUs (AMD EPYC, Intel Xeon).", "r²SCAN+rVV10 relaxation of a capacitor in VASP, with steps from PET-MAD, 7 runs (187 to 212 atoms): 3,595 to 7,835 s each on 32 vCPUs (AMD EPYC, Intel Xeon).", "r²SCAN+rVV10 single point of a capacitor in VASP, with Bader charges by critic2 (212 atoms): 1,765 s on 32 vCPUs (Intel Xeon).", "PBEsol, LDA, RPBE single points of a capacitor in VASP (212 atoms): 2,179 s on 32 vCPUs (AMD EPYC).", "PBEsol single point of a capacitor in VASP (212 atoms): 1,826 s on 32 vCPUs (AMD EPYC).", "r²SCAN+rVV10 single point of a capacitor with spin in VASP (212 atoms): 5,056 s on 32 vCPUs (AMD EPYC).", "tighter r²SCAN+rVV10 single point of a capacitor with spin in VASP (212 atoms): 4,126 s on 32 vCPUs (AMD EPYC).", "TASK single point of a capacitor in VASP (212 atoms): 2,309 s on 32 vCPUs (AMD EPYC).", "r²SCAN+rVV10 band edges and Berry phase of a crystal that repeats the film's middle in VASP (5 atoms): 126 s on 32 vCPUs (AMD EPYC)."]}